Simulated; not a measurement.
{"formula": "Sr2WO5", "space_group": "Pnma", "property": "Bader charges", "method": {"name": "r²SCAN, with Bader's analysis of the density", "program": "our DFT code", "known_error": "In our tests on over 100 crystals, our DFT code's and VASP's mean charges of an element differed by 0.01 e in the median, and by about 0.3 e at most, in perchlorates, where our DFT code's match a calculation with all the electrons."}, "notes": ["Sites are numbered by element in the order of the structure's list, and are given only where an element's atoms differ by 0.05 e or more.", "A Bader charge is not an oxidation state: in a salt it's usually smaller, and in an alloy it also counts how the atoms share the space.", "Our own script averages the atoms' charges, and gives any maximum of the density on a bond between two like atoms of a non-metal or metalloid to those atoms.", "The values leave out spin–orbit coupling.", "The remaining notes are on the crystal's structure and ground state.", "A real form can lie above another if it is made at high pressure or temperature. DFT can also misrank two forms, as r²SCAN puts rutile above anatase, and hcp Co above bcc.", "In a wide-gap oxide of Ti, V, Nb, Ta, Mo or W, the gap in r²SCAN is typically 0 to 15% below the measured edge of absorption, by our tests."], "values": {"mean_charges_e": {"Sr": 1.65, "W": 3.09, "O": -1.28}, "charges_of_unlike_sites_e": {"O1": -1.36, "O2": -1.34, "O3": -1.26, "O4": -1.21}, "mean_basin_volumes_Å3": {"Sr": 16.3, "W": 8.6, "O": 13.7}}, "structure": {"cell": {"a": 7.209, "b": 5.548, "c": 10.945}, "sites": [["Sr", "4c", 0.0211, 0.25, 0.2166], ["Sr", "4c", 0.3172, 0.25, 0.9149], ["W", "4c", 0.3124, 0.25, 0.5644], ["O", "4a", 0, 0, 0], ["O", "4c", 0.2271, 0.25, 0.3955], ["O", "4c", 0.4594, 0.25, 0.7042], ["O", "8d", 0.1604, 0.0021, 0.61]], "relaxed_in": "r²SCAN", "starting_structure": "a calculated one from the Materials Project"}, "ground_state": {"method": "r²SCAN", "program": "our DFT code", "energy_above_hull_meV_per_atom": 13, "magnetic_order": "none"}, "notes_on_the_results": {"notes": ["The remaining notes are on the crystal's structure and ground state.", "The crystal lies 13 meV per atom above another structure of this formula, one from our own calculations in space group C2/m."]}, "run_times": {"this_property": ["Our DFT code, r²SCAN single point with Bader charges (32 atoms, 96 k-points): 15 s on 16 vCPUs (AMD EPYC)."]}}